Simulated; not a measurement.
{"formula": "Sm2SiO4Te", "space_group": "Pbcm", "property": "refractive index and optical absorption", "method": {"name": "r²SCAN by independent particles, moved to HSE06's gap, without excitons, local fields, phonons or spin–orbit coupling", "program": "our DFT code"}, "notes": ["If p, d or f levels of Te form a band edge, spin–orbit coupling mixes them, which can brighten a weak or forbidden transition, though not one that parity forbids, and can shrink the spread between polarisations. The 4f electrons of Sm are held in the core, so every transition from or to them is missing, and the real crystal can absorb light below these onsets.", "The onsets share the error of HSE06's gap. In our tests on six semiconductors with 4f electrons in the core, HSE06's gap was narrower than the measured one, mostly an edge of absorption, by 0.35 eV on average and by up to 0.6.", "The remaining notes are on the crystal's structure and ground state.", "Sm is calculated as trivalent, with its 4f electrons held in the core, so their moment and levels are left out. Its PAW file is pslibrary's, regenerated with an added f projector that was set by agreement with VASP.", "Sm's empty 4f level may really lie below the conduction band, and narrow the gap.", "The gap in r²SCAN is usually too narrow, unless a real 4f level lies inside it.", "The ground state's values with spin–orbit coupling are our DFT code's without it, plus the changes that VASP finds in r²SCAN, since our DFT code can't add it with our PAW files that hold 4f electrons in the core."], "values": {"refractive_index_at_long_wavelengths": 2.36, "electronic_permittivity": 5.56, "refractive_index_at_589_nm": 2.5, "refractive_index_at_589_nm_by_polarisation": {"along a": 2.5, "along b": 2.54, "along c": 2.45}, "birefringence_at_long_wavelengths": 0.052, "birefringence_at_589_nm": 0.091, "abbe_number": 12, "onset_of_direct_absorption_at_1_per_μm_eV": 3.09, "onset_above_band_gap_eV": 0.29, "onset_of_direct_absorption_at_10_per_μm_eV": 3.36, "direct_absorption_at_589_nm_per_μm": 0, "efficiency_of_an_ideal_solar_cell_0.5_μm_thick_by_direct_absorption_percent": 3.4}, "structure": {"cell": {"a": 6.239, "b": 7.13, "c": 11.138}, "sites": [["Sm", "4c", 0.1113, 0.25, 0], ["Sm", "4d", 0.388, 0.537, 0.25], ["Si", "4c", 0.6125, 0.25, 0], ["O", "8e", 0.2308, 0.5754, 0.0352], ["O", "8e", 0.4492, 0.2324, 0.6159], ["Te", "4d", 0.0963, 0.9173, 0.25]], "relaxed_in": "r²SCAN", "starting_structure": "a measured one from the Crystallography Open Database"}, "ground_state": {"method": "r²SCAN", "program": "our DFT code", "energy_above_hull_meV_per_atom": 0, "magnetic_order_without_4f_moments": "none"}, "notes_on_the_results": {"notes": ["Every transition is moved up by 0.41 eV, which makes the least direct gap 2.80 eV, as in HSE06. That is also its band gap.", "The transition across r²SCAN's least direct gap, at Γ, is forbidden or nearly so: its Kane energy 2|p|²/m is under 0.01 eV. The first transition at that point whose mean Kane energy is 1 eV or more lies 0.93 eV higher.", "Some polarisation reaches 1 per μm at 3.06 eV, and at 3.44 eV all of them do, a spread of 0.38 eV. By axis, it is first reached at 3.44 eV along a, 3.06 eV along b and 3.27 eV along c.", "Up to 10 eV, the mean ε₂, smoothed by 0.1 eV, has peaks of 8.9 at 5.3 eV and 4.8 at 9.0 eV.", "Sunlight (AM1.5G) offers 3.1 mA/cm² above the band gap of 2.80 eV, of which a film 500 nm thick on a mirror, with no reflection at its front, absorbs 1.5. With only the radiative loss of a perfect absorber with that gap, a film's efficiency would be 3.4%.", "Spin–orbit coupling, which is left out, narrows the least direct gap by an estimated 0.08 eV, and may move the onsets by as much. The Abbe number would be lower, with the edge so near to blue light."], "on_the_method": {"known_error": "We have no test with 4f electrons held in the core, and in our tests on 54 other crystals with direct gaps over 1.2 eV, it missed the refractive index measured below the gap by 3% on average."}}, "run_times": {"this_property": ["Our DFT code, HSE06 single point with band energies (32 atoms, 24 k-points, bands at 1 k-point): 4.9 min on 16 vCPUs (AMD EPYC).", "Our DFT code, r²SCAN single point with independent-particle optics, 2 runs (32 atoms, 36 k-points): 52 s (1 k-point for the optics, 87 empty bands) and 20 min (143 empty bands, k·p interpolation between the k-points) on 4 vCPUs (AMD EPYC).", "Together these used 2.7 vCPU-hours."]}}